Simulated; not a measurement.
{"formula": "MgHgTe2", "space_group": "P-4m2", "property": "Pockels effect", "method": {"name": "r²SCAN perturbation theory for χ⁽²⁾, the Raman tensors and the Born charges, and r²SCAN+rVV10 finite displacements for the vibrations at Γ, in a clamped cell at 0 K and at low optical frequency", "program": "The DFT code, with our own scripts for combining those by Veithen, Gonze and Ghosez's formula", "known_error": "In our tests on three crystals whose gaps in r²SCAN are under 1.5 eV, CdSe's r was 0.9 times the measured one, GaAs's 1.4 times, and CuCl's had the wrong sign."}, "notes": ["r is in Voigt's notation, with x, y and z along a, b and c. Symmetry gives the entries that aren't listed, and all change sign in the inverted crystal.", "Each largest value is over all polarisations of the light and directions of the field. The field's sense, which isn't given, is the one that makes r positive, and its parts' signs follow that.", "A field E changes the refractive index n by −n³rE/2.", "The tests that give the known error had no compound of Hg.", "The values leave out spin–orbit coupling.", "The remaining notes are on the crystal's structure and ground state.", "Without spin–orbit coupling, a narrow gap in r²SCAN+rVV10 of a compound of Sb, Te, Hg or Tl can be too wide as well as too narrow.", "With spin–orbit coupling a gap in r²SCAN+rVV10 is usually too narrow, so it needn't be nearer the real one than the gap without."], "values": {"largest_r_pm_per_V": 12.4, "largest_n3r_pm_per_V": 273, "largest_n3r_over_the_permittivity_along_the_field_pm_per_V": 19.7, "of_the_largest_r": {"light_polarised": "at θ = 48° from z and φ = 0° from x", "field": "at θ = 72° from z and φ = 0° from x", "electrons_part_pm_per_V": 6.28, "ions_part_pm_per_V": 6.15, "clamped_permittivity_along_the_field": 14.2, "vibrations_that_give_most": [{"frequency_cm-1": 28, "part_pm_per_V": 6.45, "kinetic_energy": "56% on Te, 33% on Hg and 12% on Mg"}]}, "of_the_largest_n3r_over_the_permittivity": {"light_polarised": "at θ = 52° from z and φ = 0° from x", "field": "at θ = 57° from z and φ = 0° from x", "refractive_index": 2.808, "r_pm_per_V": 12.1, "electrons_part_pm_per_V": 6.42, "ions_part_pm_per_V": 5.64, "clamped_permittivity_along_the_field": 13.6, "vibrations_that_give_most": [{"frequency_cm-1": 28, "part_pm_per_V": 5.57, "kinetic_energy": "56% on Te, 33% on Hg and 12% on Mg"}]}, "r_pm_per_V": {"r51": 11.9, "r13": 7.1}, "electrons_parts_pm_per_V": {"r51": 5.68, "r13": 5.31}, "ions_parts_pm_per_V": {"r51": 6.18, "r13": 1.79}, "refractive_indices_for_light_polarised": {"across c": 2.844, "along c": 2.751}}, "structure": {"cell": {"a": 4.606, "c": 6.416}, "sites": [["Mg", "1a", 0, 0, 0], ["Hg", "1c", 0.5, 0.5, 0.5], ["Te", "2g", 0, 0.5, 0.2432]], "relaxed_in": "r²SCAN+rVV10", "starting_structure": "a calculated one from the Open Quantum Materials Database"}, "ground_state": {"method": "r²SCAN+rVV10", "program": "dft", "energy_above_hull_meV_per_atom": 15, "magnetic_order": "none"}, "notes_on_the_results": {"notes": ["The electrons' response keeps r²SCAN's own gap, which is about 1.0 eV on its k-mesh, though a mesh can miss the band edges. The cell is clamped, as above its acoustic resonances, so the part that a piezoelectric strain adds is left out.", "An assumed error of 0.06 eV/Å² in the force constants could change the largest r by about 1.41 pm/V.", "The product n³r is largest for about the same light and field as r.", "An assumed error of 0.06 eV/Å² in the force constants could change the r in the largest n³r over the permittivity by about 1.22 pm/V."]}, "run_times": {"this_property": ["r²SCAN DFPT Raman tensors and χ⁽²⁾ with their ground state (4 atoms, 100 k-points, 1,296-point k-mesh for the density and further k-points of its own for the field's response): 3.6 min on 16 vCPUs (AMD EPYC).", "r²SCAN+rVV10 finite-difference Γ-point phonons with their ground state (4 atoms, 150 k-points): 18 s on 16 vCPUs (AMD EPYC).", "r²SCAN DFPT permittivity and Born charges with their ground state (4 atoms, 150 k-points, 700-point k-mesh for the density and further k-points of its own for the field's response): 96 s on 4 vCPUs (AMD EPYC).", "Together these used 68 vCPU-minutes."]}}